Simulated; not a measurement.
{"formula": "La3AgAu2", "space_group": "P4/mmm", "property": "relaxed structure and formation energy", "method": {"name": "r²SCAN", "program": "our DFT code", "known_error": "On alloys and other crystals with few anions or none in our tests, it missed measured formation enthalpies by 0.05 eV per atom and volumes by 1.5% on average. Its competing phases and elements may have used any of our builds. Put on one zero, their energies agreed within 0.13 meV per atom in nine of ten, but about one magnetic run in fifty ended in another state."}, "notes": ["A learned potential took the relaxation's first steps, and DFT finished it. No distortion of lower symmetry was looked for, except any that an order of spins or orbitals brings, so the crystal may be unstable against one.", "The values with spin–orbit coupling rest on a further run, with no atom moved. All the others leave it out. In our tests on six compounds, our DFT code and VASP differed by 0.01 eV per atom on average in the coupling's effect on the formation energy.", "The hull is built from a list of measured and predicted phases of these elements, in the same method. Most of those were relaxed by a learned potential and then loosely by DFT, which in a few left the potential's cell as it was.", "In our tests the cohesive energies of 22 transition metals missed by 0.4 eV per atom on average, and a compound carries its elements' errors in proportion.", "The states at the Fermi level are averaged over about 0.1 eV.", "A label such as La1 counts that element's sites, in the structure's order.", "The formation energy is relative to double hcp La, fcc Ag and fcc Au.", "Our list of phases has no other structure of this formula, so none was compared."], "structure": {"cell": {"a": 3.796, "c": 11.307}, "sites": [["La", "1a", 0, 0, 0], ["La", "2g", 0, 0, 0.327], ["Ag", "1d", 0.5, 0.5, 0.5], ["Au", "2h", 0.5, 0.5, 0.1684]], "relaxed_in": "r²SCAN", "before_relaxation": {"source": "a calculated one from the Alexandria database", "space_group": "P4/mmm", "cell": {"a": 3.782, "c": 11.457}, "sites": [["La", "1a", 0, 0, 0], ["La", "2g", 0, 0, 0.3276], ["Ag", "1d", 0.5, 0.5, 0.5], ["Au", "2h", 0.5, 0.5, 0.1682]]}}, "values": {"formation_energy_eV_per_atom": -0.646, "energy_above_hull_meV_per_atom": 44, "cohesive_energy_eV_per_atom": 4.23, "band_gap_eV": 0.0, "states_at_fermi_level_per_eV_per_atom": 0.76, "unenhanced_sommerfeld_coefficient_mJ_per_K2_per_mol_of_atoms": 1.79, "density_g_per_cm3": 9.36, "volume_Å3_per_atom": 27.15, "magnetic_order": "none", "formation_energy_with_spin_orbit_eV_per_atom": -0.661, "band_gap_with_spin_orbit_eV": 0.0, "states_at_fermi_level_with_spin_orbit_per_eV_per_atom": 0.74, "dimensions_of_bonding": 3, "is_polar": false, "nearest_neighbours_Å": {"La–Au": 3.23, "La–Ag": 3.32}, "neighbours": {"La1": "8 Au at 3.29 Å and 6 La (2 at 3.70 and 4 at 3.80 Å)", "La2": "4 Au at 3.23 Å, 4 Ag at 3.32 Å and 6 La (1 at 3.70, 4 at 3.80 and 1 at 3.91 Å)", "Ag": "8 La at 3.32 Å, 2 Au at 3.75 Å and 4 Ag at 3.80 Å", "Au": "8 La (4 at 3.23 and 4 at 3.29 Å)"}, "shortest_distances_of_other_pairs_Å": {"Au–Au": 3.8}, "lowest_mixture_of_other_formulas": [{"formula": "La2AgAu", "space_group": "P2_1/m", "share_of_atoms": 0.667, "formation_energy_eV_per_atom": -0.585, "structure_is_from": "OQMD"}, {"formula": "LaAu", "space_group": "Cmcm", "share_of_atoms": 0.333, "formation_energy_eV_per_atom": -0.9, "structure_is_from": "the Materials Project"}], "energy_above_that_mixture_meV_per_atom": 44}, "notes_on_the_results": {"notes": ["No lower state came from starting with parallel or opposed spins."]}, "run_times": {"relaxation_and_ground_state": ["The learned potential PET-MAD, first guess at the structure, which DFT may not use (6 atoms): 11 s on 4 vCPUs (AMD EPYC).", "Our DFT code, r²SCAN single point, 19 runs: from 8 s (6 atoms, 200 k-points, light settings) to 29 s (12 atoms, 98 k-points, spin-polarised, light settings) on 4 vCPUs (AMD EPYC), summing to 5.9 min.", "Our DFT code, r²SCAN relaxation (6 atoms, 256 k-points, 4 steps): 21 s on 4 vCPUs (AMD EPYC).", "Our DFT code, r²SCAN single point with band energies (6 atoms, 288 k-points, bands at 126 k-points): 23 s on 4 vCPUs (AMD EPYC).", "Our DFT code, r²SCAN single point with density of states (6 atoms, 128 k-points, 1,024-point k-mesh for the density of states): 17 s on 4 vCPUs (AMD EPYC).", "Our DFT code, r²SCAN+SOC single point with density of states (6 atoms, 128 k-points, 1,024-point k-mesh for the density of states): 21 s on 16 vCPUs (AMD EPYC).", "Together these used 34 vCPU-minutes."]}}